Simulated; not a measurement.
{"formula": "La6Ni6P17", "space_group": "I-43m", "property": "surface energy and work function", "of": {"face": "(1 1 0)", "terminations": ["La2P5, with 2 P at 1.68 Å beneath it as cut", "2 P, with 2 Ni at 0.12 Å beneath it as cut"]}, "method": {"name": "r²SCAN on a slab", "program": "dft", "known_error": "In our r²SCAN tests, work functions were 0.2 eV too low on average and up to 0.7 (37 faces of 16 crystals), and five elements' mean surface energies within 21% of measurement; compounds' are untested."}, "notes": ["The slab has no spin, so any moment that Ni would take up at the face is left out.", "The surface stress is rough: in our test on one face of a metal, it went from 0.8 to 1.9 N/m with the mesh and the thickness.", "The cut breaks 16.3 La–P (2.95 to 3.22 Å), 5.4 La–Ni (3.33 Å), 2.7 Ni–P (2.21 Å) and 2.7 P–P (2.23 Å) bonds per nm², for the two new faces together.", "The slab's two sides differ, so its energy and stress are their means, and any pair of numbers is in the order of the terminations.", "The slab is bare and stoichiometric. A learned potential (PET-OMat) chose its cut and starting positions, from which r²SCAN relaxed it, with its middle held. A reconstruction may have been missed, and no other thickness was tried."], "values": {"mean_surface_energy_J_per_m2": 1.21, "work_function_eV": [4.06, 4.09], "mean_tensile_surface_stress_averaged_over_directions_N_per_m": 1.0, "outer_atoms_move_out_from_slab_middle_A": [{"La": {"least": -0.24, "greatest": -0.13}, "P": {"least": -0.09, "greatest": 0.16}}, {"P": -0.01}]}, "structure": {"cell": {"a": 10.195}, "sites": [["La", "12e", 0.2896, 0, 0], ["Ni", "12d", 0.25, 0.5, 0], ["P", "2a", 0, 0, 0], ["P", "8c", 0.2151, 0.2151, 0.2151], ["P", "24g", 0.1992, 0.1992, 0.4327]], "relaxed_in": "r²SCAN", "starting_structure": "a calculated one from the Materials Project", "slab": {"atoms": 58, "thickness_A": 14.4, "surface_cell": {"a": 8.83, "b": 8.83, "gamma": 109.5}}}, "ground_state": {"method": "r²SCAN", "program": "dft", "energy_above_hull_meV_per_atom": 0, "magnetic_order": "none"}, "run_times": {"this_property": ["The learned potential PET-OMat, first guess at the structure, which DFT may not use (29 atoms): 8 s on 4 vCPUs (AMD EPYC).", "The learned potential PET-OMat, screening and relaxations of candidate slabs, 4 runs: from 50 s (at most 112 atoms, 1 face) to 3.1 min (at most 200 atoms, 5 faces) on 16 vCPUs, summing to 6.1 min.", "r²SCAN relaxation in a fixed cell, 5 runs (cell with vacuum): from 1.7 min (58 atoms, 16 k-points, 6 steps) to 11 min (87 atoms, 15 k-points, 11 steps) on 16 vCPUs (Intel Xeon), summing to 28 min.", "r²SCAN single point, 8 runs: from 1.7 min (58 atoms, 36 k-points, cell with vacuum) to 6.1 min (87 atoms, 28 k-points, cell with vacuum) on 16 vCPUs (Intel Xeon), summing to 25 min.", "Together these used 16 vCPU-hours.", "These runs were for 5 cuts of its faces together."]}}